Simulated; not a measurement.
{"formula": "LiTl2VBr6", "space_group": "P-1", "property": "refractive index and optical absorption", "method": {"name": "r²SCAN+U+rVV10 by independent particles, moved to HSE06's gap, without excitons, local fields, phonons or spin–orbit coupling", "program": "dft", "known_error": "We have no test on magnets, and in our tests on 54 other crystals with direct gaps over 1.2 eV, it missed the refractive index measured below the gap by 3% on average."}, "notes": ["In a magnet one shift for all transitions is crude, and those within an ion's own shell, which colour many such crystals, are missing. If p, d or f levels of Tl form a band edge, spin–orbit coupling mixes them, which can brighten a weak or forbidden transition, though not one that parity forbids, and can shrink the spread between polarisations.", "The onsets share the error of HSE06's gap. In our tests on 44 magnetic insulators of 3d metals, HSE06 missed the measured gap, mostly an edge of absorption, by 0.7 eV on average, and was usually too wide.", "The remaining notes are on the crystal's structure and ground state.", "In our tests on five chlorides and bromides, the gap in r²SCAN with a U was up to 1.5 eV too narrow.", "r²SCAN+U+rVV10 can choose the wrong magnetic order, or give one to a crystal that really has none.", "With a U, an order of the d orbitals can distort a crystal far more than it really does."], "structure": {"cell": {"a": 6.413, "b": 7.127, "c": 7.165, "alpha": 60.97, "beta": 82.07, "gamma": 81.57}, "sites": [["Li", "1a", 0, 0, 0], ["Tl", "2i", 0.2746, 0.6754, 0.6585], ["V", "1d", 0.5, 0, 0], ["Br", "2i", 0.2064, 0.1666, 0.1665], ["Br", "2i", 0.2924, 0.1611, 0.667], ["Br", "2i", 0.3003, 0.6671, 0.1539]], "relaxed_in": "r²SCAN+U+rVV10 (U = 1 eV on V)", "starting_structure": "a calculated one, made by putting other elements into a structure from the Materials Project or the Crystallography Open Database and relaxing it with the learned potential PET-OMat"}, "values": {"refractive_index_at_long_wavelengths": 2.07, "electronic_permittivity": 4.3, "refractive_index_at_589_nm": 2.16, "refractive_index_at_589_nm_by_polarisation": {"at 39° from a": 2.11, "at 44° from b": 2.17, "at 49° from c": 2.2}, "birefringence_at_long_wavelengths": 0.073, "birefringence_at_589_nm": 0.094, "abbe_number": null, "onset_of_direct_absorption_at_1_per_μm_eV": 2.8, "onset_above_band_gap_eV": 0.2, "onset_of_direct_absorption_at_10_per_μm_eV": 4.42, "direct_absorption_at_589_nm_per_μm": 0, "efficiency_of_an_ideal_solar_cell_0.5_μm_thick_by_direct_absorption_percent": 5.3}, "ground_state": {"method": "r²SCAN+U+rVV10", "program": "dft", "energy_above_hull_meV_per_atom": 0, "magnetic_order": "antiferromagnetic"}, "notes_on_the_results": {"notes": ["Every transition is moved up by 1.21 eV, which makes the least direct gap 2.72 eV, as in HSE06. The band gap in HSE06 is 2.60 eV, and without phonons nothing is absorbed between the two.", "The transition across r²SCAN+U+rVV10's least direct gap is forbidden or nearly so: its Kane energy 2|p|²/m is under 0.01 eV. The first transition at that point whose mean Kane energy is 1 eV or more lies 3.03 eV higher.", "Some polarisation reaches 1 per μm at 2.76 eV, and at 3.17 eV all of them do, a spread of 0.41 eV. The first polarisation lies at 38° from b and the last at 32° from a, 82° apart. In between, the strongest absorption falls back to 0.02 per μm, at 2.96 eV.", "Up to 10 eV, the mean ε₂, smoothed by 0.1 eV, has peaks of 0.98 at 3.3 eV, 2.5 at 4.9 eV and 6.6 at 6.6 eV.", "The mean index rises by 0.0808 from 656 to 486 nm, for an Abbe number of 14.4, which doesn't count, since the crystal absorbs at or near those wavelengths.", "Sunlight (AM1.5G) offers 5.0 mA/cm² above the band gap of 2.60 eV, of which a film 500 nm thick on a mirror, with no reflection at its front, absorbs 2.5 by direct transitions. With only the radiative loss of a perfect absorber with that gap, a film's efficiency would be 5.3%.", "The remaining notes are on the crystal's structure and ground state.", "The crystal's relaxation began in space group P-3m1 with 10 atoms in the primitive cell, and didn't keep that symmetry."]}, "run_times": {"this_property": ["HSE06 single point with band energies (20 atoms, 18 k-points, bands at 8 k-points, spin-polarised): 50 s on 32 vCPUs (Intel Xeon).", "r²SCAN+U+rVV10 single point with independent-particle optics (20 atoms, 75 k-points, 194 bands, k·p interpolation between the k-points, spin-polarised): 2.4 min on 16 vCPUs (Intel Xeon).", "r²SCAN+U+rVV10 single point with independent-particle optics (20 atoms, 75 k-points, 1 k-point for the optics, 47 empty bands, spin-polarised): 2.5 min on 16 vCPUs (Intel Xeon).", "Together these used 1.8 vCPU-hours."]}}